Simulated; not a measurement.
{"formula": "AgMnZrS4", "space_group": "Imma", "property": "Bader charges", "method": {"name": "r²SCAN, with Bader's analysis of the density", "program": "our DFT code", "known_error": "In our tests on over 100 crystals, our DFT code's and VASP's mean charges of an element differed by 0.01 e in the median, and by about 0.3 e at most, in perchlorates, where our DFT code's match a calculation with all the electrons."}, "notes": ["Sites are numbered by element in the order of the structure's list, and are given only where an element's atoms differ by 0.05 e or more.", "A Bader charge is not an oxidation state: in a salt it's usually smaller, and in an alloy it also counts how the atoms share the space.", "Our own script averages the atoms' charges, and gives any maximum of the density on a bond between two like atoms of a non-metal or metalloid to those atoms.", "The remaining notes are on the crystal's structure and ground state.", "r²SCAN can choose the wrong magnetic order, or give one to a crystal that really has none."], "caution": "The crystal's structure or ground state is in some doubt; see the notes after the results.", "structure": {"cell": {"a": 7.194, "b": 7.398, "c": 11.075}, "sites": [["Ag", "4e", 0, 0.25, 0.6454], ["Mn", "4c", 0.25, 0.25, 0.25], ["Zr", "4a", 0, 0, 0], ["S", "8h", 0, 0.0352, 0.2368], ["S", "8i", 0.2416, 0.25, 0.0063]], "relaxed_in": "r²SCAN", "starting_structure": "a calculated one from the Alexandria database"}, "values": {"mean_charges_e": {"Ag": 0.5, "Mn": 1.35, "Zr": 2.22, "S": -1.02}, "charges_of_unlike_sites_e": {"S1": -0.95, "S2": -1.08}, "mean_basin_volumes_Å3": {"Ag": 21.4, "Mn": 10.6, "Zr": 12.5, "S": 25.7}}, "ground_state": {"method": "r²SCAN", "program": "our DFT code", "energy_above_hull_meV_per_atom": 18, "magnetic_order": "antiferromagnetic"}, "notes_on_the_results": {"notes": ["The remaining notes are on the crystal's structure and ground state.", "Calculated moments can open a gap as narrow as this crystal's in one that is really a metal, as r²SCAN's do in TaSe₂, though a real gap may also be wider."]}, "run_times": {"this_property": ["Our DFT code, r²SCAN single point with Bader charges (14 atoms, 128 k-points, spin-polarised): 33 s on 16 vCPUs (AMD EPYC)."]}}